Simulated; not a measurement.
{"formula": "Li3Ba2HgSb4", "space_group": "P-4m2", "property": "relaxed structure and formation energy", "method": {"name": "r²SCAN+rVV10", "program": "dft"}, "notes": ["A learned potential took the relaxation's first steps, and DFT finished it. No distortion of lower symmetry was looked for, except any that an order of spins or orbitals brings, so the crystal may be unstable against one.", "The values with spin–orbit coupling rest on a further run, with no atom moved. All the others leave it out.", "The hull is built from a list of measured and predicted phases of these elements, in the same method. Most of those were relaxed by a learned potential and then loosely by DFT, which in a few left the potential's cell as it was.", "The states at the Fermi level are averaged over about 0.1 eV.", "A label such as Li1 counts that element's sites, in the structure's order.", "Our list of phases has no other structure of this formula, so none was compared."], "structure": {"cell": {"a": 4.78, "c": 11.647}, "sites": [["Li", "1a", 0, 0, 0], ["Li", "2g", 0, 0.5, 0.3749], ["Ba", "2g", 0, 0.5, 0.7453], ["Hg", "1b", 0.5, 0.5, 0], ["Sb", "1c", 0.5, 0.5, 0.5], ["Sb", "1d", 0, 0, 0.5], ["Sb", "2g", 0, 0.5, 0.1423]], "relaxed_in": "r²SCAN+rVV10", "before_relaxation": {"source": "a calculated one from the Alexandria database", "space_group": "P-4m2", "cell": {"a": 4.823, "c": 11.828}, "sites": [["Li", "1a", 0, 0, 0], ["Li", "2g", 0, 0.5, 0.3751], ["Ba", "2g", 0, 0.5, 0.7439], ["Hg", "1b", 0.5, 0.5, 0], ["Sb", "1c", 0.5, 0.5, 0.5], ["Sb", "1d", 0, 0, 0.5], ["Sb", "2g", 0, 0.5, 0.1437]]}}, "values": {"formation_energy_eV_per_atom": -0.887, "energy_above_hull_meV_per_atom": 0, "cohesive_energy_eV_per_atom": 3.01, "band_gap_eV": 0.0, "states_at_fermi_level_per_eV_per_atom": 0.08, "unenhanced_sommerfeld_coefficient_mJ_per_K2_per_mol_of_atoms": 0.19, "density_g_per_cm3": 6.13, "volume_Å3_per_atom": 26.61, "magnetic_order": "none", "formation_energy_with_spin_orbit_eV_per_atom": -0.896, "band_gap_with_spin_orbit_eV": 0.0, "states_at_fermi_level_with_spin_orbit_per_eV_per_atom": 0.09, "dimensions_of_bonding": 3, "is_polar": false, "nearest_neighbours_Å": {"Li–Sb": 2.71, "Hg–Sb": 2.91, "Ba–Sb": 3.62}, "neighbours": {"Li1": "4 Sb at 2.91 Å, 4 Hg at 3.38 Å and 4 Ba at 3.81 Å", "Li2": "5 Sb (1 at 2.71 and 4 at 2.80 Å) and 4 Ba at 3.66 Å", "Ba": "8 Sb (4 at 3.62 and 4 at 3.72 Å), 6 Li (4 at 3.66 and 2 at 3.81 Å) and 2 Hg at 3.81 Å", "Hg": "4 Sb at 2.91 Å, 4 Li at 3.38 Å and 4 Ba at 3.81 Å", "Sb1 and Sb2": "4 Li at 2.80 Å, 4 Sb at 3.38 Å and 4 Ba at 3.72 Å [distorted cuboctahedron]", "Sb3": "3 Li (1 at 2.71 and 2 at 2.91 Å), 2 Hg at 2.91 Å and 4 Ba at 3.62 Å"}, "lowest_mixture_of_other_formulas": [{"formula": "Li2BaSb2", "space_group": "I4/mmm", "share_of_atoms": 0.75, "formation_energy_eV_per_atom": -0.953, "structure_is_from": "OQMD"}, {"formula": "Ba3Hg2Sb4", "space_group": "C2/m", "share_of_atoms": 0.09, "formation_energy_eV_per_atom": -0.904, "structure_is_by_analogy": true}, {"formula": "BaSb3", "space_group": "C2/m", "share_of_atoms": 0.08, "formation_energy_eV_per_atom": -0.695, "structure_is_from": "the Materials Project"}, {"formula": "Hg", "share_of_atoms": 0.08}], "energy_above_that_mixture_meV_per_atom": -35}, "notes_on_the_results": {"notes": ["The formation energy is relative to bcc Li, bcc Ba, solid Hg and rhombohedral Sb.", "The relaxed crystal is itself among the listed phases, one from Alexandria.", "No moments survive from a start with parallel spins."], "on_the_method": {"known_error": "On compounds with a large volume per atom in our tests, it missed measured formation enthalpies by 0.06 eV per atom and volumes by 1.7% on average. Its competing phases and elements may have used any of our builds. Put on one zero, their energies agreed within 0.13 meV per atom in nine of ten, but about one magnetic run in fifty ended in another state."}}, "run_times": {"relaxation_and_ground_state": ["The learned potential PET-MAD, first guess at the structure, which DFT may not use (10 atoms): 10 s on 4 vCPUs (AMD EPYC).", "r²SCAN+rVV10 single point, 4 runs (10 atoms): from 10 s (128 k-points, light settings) to 34 s (384 k-points) on 4 vCPUs (Intel Xeon), summing to 80 s.", "r²SCAN+rVV10 relaxation (10 atoms, 144 k-points, 5 steps): 7 s on 16 vCPUs (AMD EPYC).", "r²SCAN+rVV10 single point with band energies (10 atoms, 192 k-points, bands at 104 k-points): 23 s on 16 vCPUs (Intel Xeon).", "r²SCAN+rVV10 single point with density of states (10 atoms, 72 k-points, 576-point k-mesh for the density of states): 18 s on 16 vCPUs (Intel Xeon).", "r²SCAN+rVV10+SOC single point with density of states (10 atoms, 72 k-points, 576-point k-mesh for the density of states): 31 s on 16 vCPUs (Intel Xeon).", "Together these used 27 vCPU-minutes."]}}